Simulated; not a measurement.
{"formula": "Ni2Pt2Cu3", "space_group": "C2/m", "property": "Bader charges", "method": {"name": "r²SCAN, with Bader's analysis of the density", "program": "our DFT code", "known_error": "In our tests on over 100 crystals, our DFT code's and VASP's mean charges of an element differed by 0.01 e in the median, and by about 0.3 e at most, in perchlorates, where our DFT code's match a calculation with all the electrons."}, "notes": ["A Bader charge is not an oxidation state: in a salt it's usually smaller, and in an alloy it also counts how the atoms share the space.", "Our own script averages the atoms' charges, and gives any maximum of the density on a bond between two like atoms of a non-metal or metalloid to those atoms.", "Electrons between the atoms, as in an electride, count as an atom's unless the density has a maximum there.", "The values leave out spin–orbit coupling.", "The remaining notes are on the crystal's structure and ground state.", "r²SCAN can give a metal moments that are too large, or that the real one lacks, and can choose the wrong order."], "caution": "The crystal's structure or ground state is in some doubt; see the notes after the results.", "structure": {"cell": {"a": 8.151, "b": 3.669, "c": 5.882, "beta": 98.21}, "sites": [["Ni", "4i", 0.1426, 0, 0.4337], ["Pt", "4i", 0.4257, 0, 0.2821], ["Cu", "2a", 0, 0, 0], ["Cu", "4i", 0.2876, 0, 0.8565]], "relaxed_in": "r²SCAN", "starting_structure": "a calculated one from the Alexandria database"}, "values": {"mean_charges_e": {"Ni": 0.27, "Pt": -0.63, "Cu": 0.24}, "mean_basin_volumes_Å3": {"Ni": 10.5, "Pt": 17.1, "Cu": 10.6}}, "ground_state": {"method": "r²SCAN", "program": "our DFT code", "energy_above_hull_meV_per_atom": 46, "magnetic_order": "antiferromagnetic", "kind_of_order_is_decided_in_this_method": false}, "notes_on_the_results": {"notes": ["The remaining notes are on the crystal's structure and ground state.", "The magnetic order is undecided, since the lowest states are too close to rank with confidence."]}, "run_times": {"this_property": ["Our DFT code, r²SCAN single point with Bader charges (14 atoms, 648 k-points, spin-polarised): 74 s on 16 vCPUs (AMD EPYC)."]}}